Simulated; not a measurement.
{"formula": "VAl12", "space_group": "Im-3", "property": "electric field gradients and quadrupole couplings", "method": {"name": "r²SCAN", "program": "dft", "known_error": "In our tests on 74 crystals, none a known magnet or with a U, 83 quadrupole couplings lay typically 10% from the measured ones, but small ones can be far off, and in four salts with nearly degenerate d orbitals Fe's Mössbauer splittings were mostly 1.6 to 3 times too large."}, "notes": ["The gradients are for atoms at rest. Vzz is the tensor's principal value of largest size. A coupling is the size of eQVzz/h, for the isotope's tabulated quadrupole moment Q (Stone, IAEA, INDC(NDS)-0833, 2021).", "The gradients are those of the magnetic state, whose order, uneven filling of the orbitals or slight distortion can give a site a gradient or an asymmetry that the structure's symmetry forbids. Where it makes a site's atoms differ, the largest is given. An NQR line leaves out the hyperfine field of that order, which would split it.", "The remaining notes are on the crystal's structure and ground state.", "r²SCAN can give a metal moments that are too large, or that the real one lacks, and can choose the wrong order."], "structure": {"cell": {"a": 7.524}, "sites": [["V", "2a", 0, 0, 0], ["Al", "24g", 0, 0.1863, 0.3066]], "relaxed_in": "r²SCAN", "starting_structure": "a calculated one, made by putting other elements into a structure from the Materials Project or the Crystallography Open Database and relaxing it with the learned potential PET-OMat"}, "values": {"sites": {"V": {"Vzz_1e21_V_per_m2": 0.0}, "Al": {"Vzz_1e21_V_per_m2": -1.6, "asymmetry": 0.56, "Vzz_axis": "along ⟨110⟩", "isotope": "27Al", "quadrupole_coupling_size_MHz": 5.66, "highest_NQR_line_MHz": 1.61}}}, "ground_state": {"method": "r²SCAN", "program": "dft", "energy_above_hull_meV_per_atom": 35, "magnetic_order": "ferromagnetic"}, "notes_on_the_results": {"notes": ["By Löwdin's projections, Al's p orbital along the axis of Vzz holds 0.76 electrons, and the two across it 0.67 each on average. These counts move charge from anions to cations, so they compare only between sites with like neighbours, and to about 0.03 electron. In our tests an imbalance of under 0.2 electron followed the gradient poorly."]}, "run_times": {"this_property": ["r²SCAN single point with electric field gradients, 2 runs (13 atoms, spin-polarised): 9 s (8×8×8 k-mesh) and 16 s (864 k-points) on 16 vCPUs (AMD EPYC).", "r²SCAN single point (13 atoms, 8×8×8 k-mesh, spin-polarised): 11 s on 16 vCPUs (AMD EPYC).", "Together these used 9.6 vCPU-minutes."]}}